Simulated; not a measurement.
{"material": "amorphous Al₀.₉Y₀.₁O₁.₅ on 4H-SiC", "family": "amorphous insulators on GaN and silicon carbide", "design": {"channel": "4H-SiC", "host": "Al", "guest": "Y", "share": 0.1, "nitrogen": 0}, "what": "band alignment of amorphous Al₀.₉Y₀.₁O₁.₅ on 4H-SiC(0001)", "method": "The line-up is the mean of 10 stacks in r²SCAN, and the insulator's edges are the median of 6 vibrating cells in dielectric-dependent PBE0. All were quenched with the learned potential PET-MAD. The channel's edges are HSE06's, with spin–orbit coupling. The code is our DFT code, but for the channel's lattice and spin–orbit shift and the permittivity, which are VASP's. The interfaces are abrupt, with no interlayer. A stack has a gap if r²SCAN gives it over 0.3 eV at its one k-point. The others are averaged in, and the barriers are unsound if they are the majority. VASP is version 6.6.1, in our patched build r9 for the channel, and our patched build r10 for the permittivity. Stacks and cells of the glass are tested by their structures, with limits of our own, and those that fail are left out of the means. A stack fails if no chain of bonds leads through its insulator, if it holds a molecule of N₂, or if it partly crystallised. A cell of the glass fails for either of the last two reasons, and also counts as partly crystallised if neighbouring cations' bond-order vectors q₆ overlap by over 0.5 on average. One with a bond between two anions is also run in r²SCAN on 2×2×2 k-points, and fails unless it has a gap of at least 0.5 eV there. Any that fail several tests are counted under only one. The method's own check against measurements was made without these tests. PET-MAD gives forces in two ways, as the gradient of its energy and by a quicker direct prediction, which needn't agree with it. The glass alone was quenched with the gradient. The stacks, and the glasses in the method's own check against measurements, were quenched with the direct forces. On average, the middles of the stacks' films are 86% as dense as the glass. The optical permittivity is from r²SCAN in VASP.", "check_against_measurements": {"summary": "Barriers for holes were compared with 18 photoemission values from three groups, mostly of simple oxides on GaN. A change of insulator within one group's values was 0.63 eV off, against 1.03 eV for predicting no change, but among the metal oxides alone it was hardly better than predicting no change. Barriers for electrons failed the same check (1.6 eV off, no better than no change), and oxynitrides, the interface's own dipole and the other properties are unchecked.", "properties": {"barrier for holes": {"bar": "missed, with an error in a change of 0.63 eV, where 0.5 was allowed and predicting no change gives 1.03", "least_change_taken_as_resolved": "0.65 eV"}}, "failed": {"barrier for electrons": "an error in a change of 1.63 eV, against a bar of 0.50 and 1.60 for predicting no change"}}, "known_limit": "Against 12 measured cases on GaN and SiC, ten of this method's conduction edges were within about 0.8 eV, as often high as low. MgO's was about 3 eV too low, and that of an oxide of Al and Ti 1.5 eV too high. So a change in the barrier for electrons between insulators was no better than predicting none.", "caveats": ["By our own rule, a cell is partly crystallised if its cations' strongest Bragg peak is over half a perfect crystal's. Glassy ones have 0.15 to 0.4 of it, and some lie between.", "The hybrid's gaps of these glasses can miss those of real films by about 2 eV either way. Silica's is 9.9 eV against a measured 8.9 (Afanas'ev and Stesmans, 2000), and MgO's barriers on GaN are 2.3 eV for holes and 0.1 for electrons, against a measured 1.2 and 2.8 (Supardan and colleagues, 2019)."], "against_photoemission": "This very pair wasn't compared. In the check's Al₂O₃ on 4H-SiC, the insulator's conduction edge over the channel's valence edge is 0.82 eV below one group's measured value, and the barrier for holes is 0.71 eV above one group's measured value. This design may miss by another amount.", "percent_of_stacks_with_a_gap": 100.0, "channel_gap_ev": 3.137, "values": {"electron_barrier_ev": 0.907, "hole_barrier_ev": 2.955, "insulator_gap_ev": 6.999, "density_g_cm3": 3.251, "optical_permittivity": 2.806}, "standard_errors_of_sampling": {"electron_barrier_ev": 0.12, "hole_barrier_ev": 0.135, "insulator_gap_ev": 0.109, "density_g_cm3": 0.065, "optical_permittivity": 0.039}, "tests_of_the_structures": {"stacks": {"calculated": 10, "passed": 10}, "cells_of_the_glass": {"calculated": 6, "passed": 6}}, "definitions": "The barrier for holes is the channel's valence edge less the insulator's, and that for electrons is the insulator's conduction edge less the channel's. By our own rule, the glass's valence edge passes over one filled level for every 20 anions, which in oxides usually puts it 0.2 to 0.7 eV under the highest, and with nitrogen can put it further. Its conduction edge passes over up to as many empty levels that are spread over fewer than ten atoms.", "run_times": ["r²SCAN and HSE06 on the channel's crystal in our DFT code (8 atoms): 8 s on 16 vCPUs (Intel Xeon).", "melt and quench of the insulator on the channel with PET-MAD, 10 runs (290 atoms): 771 to 1,997 s each on 16 vCPUs (AMD EPYC, Intel Xeon).", "r²SCAN relaxation of the stack in our DFT code, 10 runs (386 atoms): 148 to 432 s each on 16 vCPUs (AMD EPYC, Intel Xeon).", "melt, quench and vibrations of the glass with PET-MAD, on its energy's gradient, 6 runs (120 atoms): 4,502 to 6,477 s each on 4 vCPUs (AMD EPYC).", "r²SCAN relaxation of the glass in our DFT code, 6 runs (120 atoms): 83 to 500 s each on 16 vCPUs (AMD EPYC, Intel Xeon).", "levels of the glass in our DFT code, once with HSE06 and twice with dielectric-dependent PBE0, 6 runs (120 atoms): 126 to 377 s each on 16 vCPUs (AMD EPYC, Intel Xeon)."]}